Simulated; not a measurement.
{"formula": "NaSmP2S6", "space_group": "P2_1/c", "property": "the gap and the moments in HISS, a hybrid with two range separations", "method": {"name": "a middle-range hybrid, starting from the crystal as relaxed in r²SCAN", "program": "dft", "run_in": "HISS", "in_general": "HISS has exact exchange only at middle range (Lucero et al., 2012). Spin–orbit coupling and zero-point motion are left out. Allowing for those, in our tests it usually beat HSE06 in main-group semiconductors above 1.5 eV (tetrahedral ones mostly within 0.3), copper and silver halides, and wide-gap ionic crystals, though there it stays too narrow. Narrower gaps were too wide, and transition-metal oxides' by up to 3 eV. The DFT code gives the levels and the moments, and our own scripts find the band edges among them.", "caveats": ["The 4f electrons of Sm are held in the core, so these bands lack their levels, some of which may really lie inside a gap.", "The authors of HISS fitted its three parameters partly to the band gaps of a small set of solids, and this crystal may have been among them.", "Our PAW files hold the 4f electrons of Sm in the core, as those of a trivalent ion, so its 4f moments and levels are left out unless a method treats that shell by name."]}, "notes": ["The DFT code calculated the crystal as relaxed in r²SCAN, with no atom moved, in HISS, which has exact exchange only at middle range, on PBE: at most 36%, where two electrons are 0.8 Å apart, and none where they meet or are far apart.", "The 4f electrons of Sm are held in the core, so these bands lack their levels, some of which may really lie inside a gap."], "structure": {"cell": {"a": 11.722, "b": 7.356, "c": 11.123, "beta": 111.6}, "sites": [["Na", "4e", 0.1425, 0.1114, 0.3764], ["Sm", "4e", 0.3473, 0.611, 0.5898], ["P", "4e", 0.1926, 0.6147, 0.2456], ["P", "4e", 0.3243, 0.1031, 0.7484], ["S", "4e", 0.0869, 0.5056, 0.3316], ["S", "4e", 0.1215, 0.6991, 0.0607], ["S", "4e", 0.2189, 0.2037, 0.131], ["S", "4e", 0.3049, 0.6863, 0.8523], ["S", "4e", 0.4065, 0.1866, 0.9348], ["S", "4e", 0.4492, 0.5207, 0.1868]], "relaxed_in": "r²SCAN", "starting_structure": "a measured one from the Crystallography Open Database"}, "values": {"band_gap_by_HISS_in_eV": 4.26, "excess_of_the_least_direct_gap_over_the_band_gap_by_HISS_in_eV": 0.12}, "notes_on_the_results": {"notes": ["Band gap (HISS): 4.26 eV, indirect, from a point near k = (0.3, 0.3, −0.36) to a point near k = (0.04, 0, −0.4). The least direct gap is 4.37 eV, at the zone-boundary point k = (0.5, 0, 0). r²SCAN's own gap is 3.15 eV, and its least direct gap is 3.23 eV. Here k is in the reciprocal axes of the conventional cell."]}, "run_times": {"this_calculation": ["HISS single point with band energies (40 atoms, 9 k-points, bands at 10 k-points): 23 min on 32 vCPUs (Intel Xeon)."]}}